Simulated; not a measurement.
{"material": "amorphous Hf₅₆Ta₂₀Si₁₄La₁₀ oxide", "family": "amorphous high-κ oxides", "design": {"base": "Hf", "second": "La", "second_percent": 10, "third": "Si", "third_percent": 14, "fourth": "Ta", "fourth_percent": 20, "nitrogen": 0}, "nominal_atomic_percent": {"Hf": 18.36, "La": 3.28, "O": 67.21, "Si": 4.59, "Ta": 6.56}, "method": "One cell of this glass, which learned potentials quenched from the melt and DFT then relaxed. One cell's values scatter about the glass's. Springs kept the hot anions from pairing. So fast a quench leaves more disorder than a real glass has, and the composition may really crystallise or unmix. VASP then calculated the cells in r²SCAN+rVV10 at one k-point, without spin. A cell counts as relaxed if no force is over 0.15 eV/Å. A learned potential proposes how the ions follow a strain or a field, and directions in which it slides are pinned. That can leave one cell's modulus a fifth too high. The moduli are Voigt's averages, an upper bound. Neighbours are counted within 1.32 times the cation's usual distance to its three nearest anions, and their means are over the cations. The mean bond length averages each kind of bond's median. The formation energy is from the elements' crystals and molecules, whose runs had their own cutoff and k-meshes, with no correction. The electrons' responses are plain r²SCAN's. The spectrum is of independent electrons on a finer mesh, with the empty bands raised by HSE06's shift. Tauc's line is fitted where α is 30,000 to 200,000 per cm, and no gap is given where it ends well below the cells' lowest transitions. The index is at 633 nm, from ε∞ in a finite field, with that spectrum's dispersion.", "check_against_measurements": {"summary": "Against measurements on dense films and bulk glasses of oxides and oxynitrides, this method's mean error, and its root-mean-square error in a change, were: density 1% low and 5% (45 cases); Young's modulus 18% low and 21% (29 cases); index 1% high and 3% (34 cases); dielectric constant κ 3% low and 37% (76 cases); Tauc gap 13% low and 23% (31 cases, and 1 with no value). Over amorphous materials of all sorts, they were 1% high and 2% for 50 bond lengths, and 1% high and 13% for 53 coordination numbers. No formation energy or thermal conductivity was compared.", "properties": {"density": {"bar": "met", "least_change_taken_as_resolved": "12%"}, "Young's modulus": {"bar": "missed, with an error in a change of 21% (23% among films), against a bar of 11% and 64% for predicting no change", "least_change_taken_as_resolved": "26%"}, "refractive index": {"bar": "missed, with an error in a change of 4.1% among films, against a bar of 3.5% and 19% for predicting no change", "least_change_taken_as_resolved": "7%"}, "dielectric constant κ": {"bar": "missed, with an error in a change of 37% (45% among films), against a bar of 15% and 90% for predicting no change", "least_change_taken_as_resolved": "57%"}, "Tauc gap": {"bar": "missed, with an error in a change of 23%, against a bar of 9% and 39% for predicting no change", "least_change_taken_as_resolved": "26%"}, "mean bond length": {"bar": "missed, with an error in a change of 2.7% among films, against a bar of 2% and 22% for predicting no change", "least_change_taken_as_resolved": "4%"}, "mean coordination number": {"bar": "missed, with an error in a change of 13% (15% among films), against a bar of 10% and 69% for predicting no change", "least_change_taken_as_resolved": "17%"}}}, "atoms_in_the_cell": {"Hf": 18, "La": 4, "O": 67, "Si": 5, "Ta": 6}, "density_g_per_cm3": 7.899, "youngs_modulus_gpa": 122.491, "mean_coordination": 6.212, "mean_bond_length_angstrom": 2.109, "formation_energy_ev_per_atom": -3.489, "bulk_modulus_gpa": 97.954, "shear_modulus_gpa": 47.419, "failures": [], "structure_from_the_learned_potential": {"cubic_cell_side_angstrom": 10.887, "positions_angstrom": {"Hf": [[5.177, 8.766, 7.281], [2.572, 0.505, 6.878], [9.618, 4.944, 7.845], [2.176, 1.989, 9.743], [1.596, 7.374, 2.186], [6.909, 7.445, 4.063], [7.582, 10.771, 8.974], [8.428, 8.482, 6.758], [1.591, 5.601, 10.335], [10.33, 1.523, 8.272], [6.921, 3.263, 9.367], [3.986, 3.5, 6.868], [7.635, 7.046, 9.585], [9.452, 4.326, 0.377], [3.477, 6.238, 4.699], [10.209, 2.29, 5.035], [10.548, 6.381, 4.679], [3.672, 9.422, 4.112]], "La": [[6.634, 0.353, 4.88], [4.42, 7.576, 10.552], [9.46, 0.96, 1.38], [0.556, 9.113, 9.199]], "O": [[9.35, 7.453, 0.015], [6.219, 1.293, 9.939], [3.372, 7.56, 3.18], [7.012, 4.304, 4.713], [10.315, 4.414, 4.009], [4.35, 10.32, 6.087], [2.04, 10.751, 4.599], [6.57, 7.779, 0.369], [1.708, 9.603, 6.869], [8.022, 8.119, 2.403], [1.166, 2.663, 4.248], [3.082, 5.641, 6.713], [1.832, 7.546, 0.198], [8.103, 8.779, 8.761], [4.318, 0.484, 3.488], [3.239, 1.986, 5.565], [3.99, 7.924, 5.567], [10.444, 8.548, 7.024], [10.671, 4.883, 9.659], [2.405, 2.827, 7.92], [5.041, 9.989, 0.882], [2.805, 3.303, 2.596], [10.764, 5.719, 6.437], [2.391, 3.775, 10.732], [1.777, 0.987, 2.063], [5.781, 2.449, 6.052], [0.174, 0.803, 6.215], [9.637, 10.631, 8.824], [10.463, 7.4, 2.522], [5.381, 3.604, 2.568], [10.229, 3.158, 7.037], [9.187, 9.802, 5.296], [7.398, 0.056, 2.6], [7.831, 10.273, 0.141], [1.646, 5.756, 3.801], [2.251, 9.377, 2.239], [3.611, 5.665, 1.113], [5.772, 9.048, 3.505], [5.865, 7.203, 8.648], [10.636, 3.146, 1.65], [0.157, 2.212, 9.998], [3.379, 5.766, 9.299], [8.243, 1.801, 8.551], [8.121, 4.977, 9.695], [8.705, 7.092, 4.908], [1.244, 6.742, 8.539], [8.679, 5.609, 1.716], [8.198, 2.132, 5.446], [7.693, 4.055, 7.315], [5.228, 3.549, 8.318], [3.44, 8.076, 8.173], [5.498, 6.075, 3.661], [5.452, 9.784, 9.136], [1.261, 0.518, 8.53], [2.631, 10.644, 10.73], [7.02, 10.194, 7.027], [8.576, 6.646, 7.727], [5.654, 4.132, 10.812], [0.814, 8.186, 4.552], [8.273, 2.809, 0.245], [3.936, 1.946, 0.213], [0.826, 5.435, 1.391], [0.226, 10.186, 0.653], [9.876, 1.123, 3.552], [3.741, 0.776, 8.602], [4.341, 4.378, 4.917], [6.548, 7.952, 5.945]], "Si": [[5.631, 4.44, 3.888], [7.185, 3.267, 6.005], [1.706, 10.5, 1.203], [2.776, 6.592, 8.026], [9.148, 7.162, 1.584]], "Ta": [[0.925, 4.023, 2.8], [4.176, 3.88, 0.956], [0.21, 9.67, 5.62], [6.796, 9.542, 1.506], [2.758, 1.543, 3.678], [4.633, 0.313, 10.23]]}}, "structure_relaxed_by_dft": {"cubic_cell_side_angstrom": 10.844, "positions_angstrom": {"Hf": [[5.155, 8.711, 7.255], [2.57, 0.501, 6.842], [9.611, 4.921, 7.822], [2.157, 1.972, 9.718], [1.592, 7.362, 2.179], [6.891, 7.381, 4.051], [7.549, 10.714, 8.949], [8.397, 8.436, 6.737], [1.572, 5.586, 10.306], [10.294, 1.505, 8.239], [6.895, 3.245, 9.336], [3.958, 3.503, 6.845], [7.592, 6.999, 9.551], [9.394, 4.316, 0.4], [3.469, 6.216, 4.671], [10.191, 2.299, 5.013], [10.536, 6.389, 4.686], [3.66, 9.385, 4.104]], "La": [[6.629, 0.346, 4.87], [4.386, 7.554, 10.527], [9.444, 0.945, 1.408], [0.562, 9.062, 9.121]], "O": [[9.308, 7.363, 0.024], [6.199, 1.291, 9.898], [3.371, 7.542, 3.17], [6.987, 4.361, 4.698], [10.272, 4.408, 4.021], [4.326, 10.278, 6.056], [2.023, 10.728, 4.558], [6.538, 7.748, 0.384], [1.675, 9.568, 6.795], [8.0, 8.1, 2.405], [1.187, 2.676, 4.239], [3.08, 5.616, 6.686], [1.807, 7.551, 0.178], [8.082, 8.725, 8.752], [4.315, 0.484, 3.472], [3.238, 1.985, 5.548], [3.97, 7.892, 5.561], [10.412, 8.485, 6.902], [10.632, 4.824, 9.639], [2.382, 2.806, 7.89], [5.018, 9.945, 0.891], [2.798, 3.3, 2.578], [10.772, 5.684, 6.424], [2.371, 3.762, 10.692], [1.758, 1.006, 2.038], [5.769, 2.465, 6.009], [0.177, 0.809, 6.205], [9.592, 10.557, 8.717], [10.419, 7.356, 2.528], [5.376, 3.576, 2.537], [10.194, 3.136, 7.001], [9.088, 9.773, 5.266], [7.378, 0.082, 2.607], [7.816, 10.233, 0.153], [1.642, 5.743, 3.777], [2.267, 9.35, 2.22], [3.532, 5.66, 1.122], [5.759, 8.995, 3.493], [5.825, 7.158, 8.598], [10.559, 3.134, 1.685], [0.14, 2.158, 9.995], [3.357, 5.744, 9.263], [8.215, 1.789, 8.51], [8.095, 4.945, 9.664], [8.679, 7.046, 4.902], [1.21, 6.7, 8.497], [8.595, 5.573, 1.771], [8.173, 2.168, 5.355], [7.682, 4.054, 7.282], [5.208, 3.522, 8.285], [3.394, 8.064, 8.16], [5.449, 6.056, 3.603], [5.431, 9.727, 9.119], [1.265, 0.501, 8.499], [2.621, 10.626, 10.678], [6.963, 10.126, 7.022], [8.565, 6.612, 7.713], [5.626, 4.167, 10.755], [0.844, 8.188, 4.474], [8.229, 2.786, 0.258], [3.932, 1.959, 0.215], [0.78, 5.425, 1.379], [0.218, 10.127, 0.647], [9.96, 1.0, 3.603], [3.735, 0.771, 8.556], [4.319, 4.352, 4.884], [6.518, 7.892, 5.923]], "Si": [[5.606, 4.425, 3.855], [7.167, 3.289, 5.963], [1.694, 10.466, 1.194], [2.751, 6.569, 7.991], [9.102, 7.114, 1.601]], "Ta": [[0.92, 4.032, 2.8], [4.147, 3.871, 0.942], [0.188, 9.687, 5.525], [6.77, 9.506, 1.525], [2.761, 1.549, 3.655], [4.612, 0.305, 10.191]]}}, "run_times": ["melt and quench on the learned potential PET-MAD-S 1.6 (with VASP's single points, to correct its pressure), 6 runs (100 to 104 atoms): 5,978 to 9,154 s each on 4 vCPUs (AMD EPYC, Intel Xeon).", "r²SCAN+rVV10 relaxation in VASP, 6 runs (100 to 104 atoms): 445 to 3,060 s each on 16 vCPUs (AMD EPYC, Intel Xeon).", "r²SCAN response to a field in VASP, 4 runs (100 to 101 atoms): 1,801 to 4,410 s each on 16 vCPUs (AMD EPYC, Intel Xeon).", "r²SCAN+rVV10 force constants in VASP, 4 runs (100 to 101 atoms): 1,037 to 1,229 s each on 16 vCPUs (AMD EPYC, Intel Xeon).", "r²SCAN+rVV10 elastic constants in VASP, 6 runs (100 to 104 atoms): 1,307 to 2,893 s each on 16 vCPUs (AMD EPYC).", "HSE06 levels in VASP, 4 runs (100 to 101 atoms): 357 to 463 s each on 16 vCPUs (AMD EPYC).", "r²SCAN optical spectrum in VASP, 4 runs (100 to 101 atoms): 870 to 1,118 s each on 16 vCPUs (AMD EPYC, Intel Xeon)."]}